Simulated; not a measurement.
{"formula": "BaCu4O4", "space_group": "P4/nbm", "property": "plasma frequency and Fermi velocity", "method": {"name": "r²SCAN+U (U = 3 eV on Cu)", "program": "The DFT code and BoltzTraP2 26.3.1", "known_error": "In our tests on 28 metals, its plasma frequencies missed the measured ones by 13% in the median and were mostly too high, most of all in the magnets Fe and FeSn, at 1.7 and 2.6 times the measured."}, "notes": ["BoltzTraP2 interpolated the bands from 210 irreducible k-points. The sums over the Fermi surface are at 300 K, without spin–orbit coupling. The plasma frequency is Drude's, unscreened. All electrons are taken to have one mean free path λ, which isn't calculated. Correlations that make electrons heavier are left out.", "These figures depend on the U, and this method can leave a real Mott insulator metallic.", "These are the figures of the magnetic order that is given, and can change much with that order.", "The remaining notes are on the crystal's structure and ground state.", "r²SCAN+U can choose the wrong magnetic order, or give one to a crystal that really has none."], "caution": "The crystal's structure or ground state is in some doubt; see the notes after the results.", "structure": {"origin_choice": 2, "cell": {"a": 6.321, "c": 6.61}, "sites": [["Ba", "2a", 0.25, 0.25, 0], ["Cu", "4f", 0, 0, 0.5], ["Cu", "4h", 0.75, 0.25, 0.2833], ["O", "8m", 0.0486, 0.9514, 0.2355]], "relaxed_in": "r²SCAN+U (U = 3 eV on Cu)", "starting_structure": "a calculated one from the Materials Project"}, "values": {"plasma_frequency_eV": 1.01, "rms_fermi_velocity_1e5_m_per_s": 1.35, "resistivity_times_mean_free_path_1e-16_ohm_m2": 72.4, "lowest_plasma_frequency_eV": 0.67, "highest_plasma_frequency_eV": 1.14, "resistivity_times_mean_free_path_along_best_axis_1e-16_ohm_m2": 58.9, "resistivity_times_mean_free_path_along_worst_axis_1e-16_ohm_m2": 134, "spin_polarisation_of_current_percent": -100}, "ground_state": {"method": "r²SCAN+U", "program": "dft", "energy_above_hull_meV_per_atom": 107, "magnetic_order": "ferromagnetic", "kind_of_order_is_decided_in_this_method": false}, "notes_on_the_results": {"notes": ["The plasma frequency is 1.14 eV in the ab plane and 0.67 along c, with a root mean square of 1.01.", "The resistivity times λ is 58.9 × 10⁻¹⁶ Ω m² in the ab plane and 134 along c, with a harmonic mean of 72.4.", "The mean plasma frequency is 0.01 eV for the majority spin and 1.01 eV for the minority spin, which add in squares. In these sums the two spins have 0.00 and 0.31 states per eV and atom. With one relaxation time, the current's spin polarisation is 100%, in favour of the minority spin.", "The remaining notes are on the crystal's structure and ground state.", "The magnetic order is undecided, since the lowest states are too close to rank with confidence.", "The crystal comes out as a metal with its U, which suits insulators: a U favours moments, and an order of charges or orbitals that would open a gap can be missed."]}, "run_times": {"this_property": ["r²SCAN+U single point with band energies, 5 runs (18 atoms, 392 k-points, spin-polarised): from 45 s (bands at 42 k-points) to 67 s (bands at 210 k-points) on 16 vCPUs (AMD EPYC), summing to 4.6 min.", "BoltzTraP2, band interpolation and Boltzmann transport, 3 runs (18 atoms, 15 bands): from 4 s (42 irreducible k-points) to 5 s (210 irreducible k-points) on 4 vCPUs (AMD EPYC), summing to 13 s.", "Together these used 74 vCPU-minutes."]}}